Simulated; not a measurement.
{"formula": "NbMo2B4", "space_group": "Immm", "property": "electric field gradients and quadrupole couplings", "method": {"name": "r²SCAN", "program": "dft", "known_error": "In our tests on 74 crystals, 83 quadrupole couplings of various elements lay typically 10% from the measured ones, and within 25% four times in five, though small ones can be far off."}, "notes": ["The gradients are for atoms at rest. Vzz is the tensor's principal value of largest size. A coupling is the size of eQVzz/h, for the isotope's tabulated quadrupole moment Q (Stone, IAEA, INDC(NDS)-0833, 2021). A site's number counts its element's sites in the structure's order."], "caution": "Some of these results are doubtful; see the notes after them.", "structure": {"cell": {"a": 3.092, "b": 3.197, "c": 13.919}, "sites": [["Nb", "2a", 0, 0, 0], ["Mo", "4j", 0.5, 0, 0.1857], ["B", "4i", 0, 0, 0.434], ["B", "4j", 0.5, 0, 0.3652]], "relaxed_in": "r²SCAN", "starting_structure": "a calculated one, made by putting other elements into a structure from the Materials Project or the Crystallography Open Database and relaxing it with the learned potential PET-OMat"}, "values": {"sites": {"Nb": {"Vzz_1e21_V_per_m2": 2.88, "asymmetry": 0.1, "isotope": "93Nb", "quadrupole_coupling_size_MHz": 22.3, "highest_NQR_line_MHz": 3.71}, "Mo": {"Vzz_1e21_V_per_m2": 3.46, "asymmetry": 0.03, "isotope": "95Mo", "quadrupole_coupling_size_MHz": 1.84, "highest_NQR_line_MHz": 0.552}, "B1": {"Vzz_1e21_V_per_m2": -0.16, "asymmetry": 0.36, "Vzz_axis": "along b", "isotope": "11B", "quadrupole_coupling_size_MHz": 0.162, "highest_NQR_line_MHz": 0.083}, "B2": {"Vzz_1e21_V_per_m2": -0.13, "asymmetry": 0.86, "Vzz_axis": "along b", "isotope": "11B", "quadrupole_coupling_size_MHz": 0.126, "highest_NQR_line_MHz": 0.07}}}, "ground_state": {"method": "r²SCAN", "program": "dft", "energy_above_hull_meV_per_atom": 9, "magnetic_order": "none"}, "notes_on_the_results": {"notes": ["By Löwdin's projections, B1's p orbital along the axis of Vzz holds 0.91 electrons, and the two across it 0.84 each on average; B2's p orbital along the axis of Vzz holds 0.89 electrons, and the two across it 0.85 each on average. These counts move charge from anions to cations, so they compare only between sites with like neighbours, and to about 0.03 electron. In our tests an imbalance of under 0.2 electron followed the gradient poorly.", "At Nb and Mo, a coarser mesh of k-points may change the gradient by up to a quarter, or by 0.04 × 10²¹ V/m² where it is small.", "Where the asymmetry is near 1, Vzz's sign and axis say little."]}, "run_times": {"this_property": ["r²SCAN single point with electric field gradients, 2 runs (7 atoms): 8 s (2,700 k-points) and 13 s (5,760 k-points) on 16 vCPUs (AMD EPYC).", "r²SCAN single point (7 atoms, 1,280 k-points): 16 s on 4 vCPUs (AMD EPYC).", "Together these used 6.7 vCPU-minutes."]}}